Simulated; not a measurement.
{"formula": "Cu6GeWS8", "space_group": "P6_3mc", "property": "dielectric response", "method": {"name": "r²SCAN perturbation theory, at 0 K", "program": "dft", "known_error": "In our tests against measurements, in r²SCAN, electronic permittivities over 5, in transition metals' compounds, were typically 16% too high (12 crystals), and static ones under 20 in those compounds were 13% off (10, mostly measured at room temperature)."}, "notes": ["In our tests on crystals that have gaps under 1.5 eV and no Pb or Bi, the electronic permittivity was up to 40% off.", "Our six compounds of Cu had electronic permittivities 15 to 38% too high.", "The indices and the reflectance, at normal incidence, hold well below the gap and above the vibrations, and the polarisability is by Clausius and Mossotti's relation. A single permittivity is a mean over directions, and the single index and the reflectance follow from the mean electronic permittivity. The principal indices are listed lowest first, and the birefringence is their spread.", "Tensors have x along a and y in the plane of a and b, and a Born tensor is that of the atom at its site's listed position, with a row for each direction of the field. An element's sites are numbered in the structure's order.", "The listed frequencies are harmonic, at Γ and transverse, with each degenerate set given once. Stability away from Γ wasn't calculated.", "The static permittivity is for a cell that keeps its shape, so it leaves out any part from a piezoelectric strain.", "The values leave out spin–orbit coupling.", "The remaining notes are on the crystal's structure and ground state.", "r²SCAN puts Cu's and Ag's filled d levels too high, so such a compound's gap is typically 0.6 to 1.1 eV too narrow, and can close."], "caution": "Some of these results are doubtful; see the notes after them.", "structure": {"cell": {"a": 7.516, "c": 12.354}, "sites": [["Cu", "6c", 0.1615, 0.8385, 0], ["Cu", "6c", 0.4968, 0.5032, 0.2487], ["Ge", "2a", 0, 0, 0.2471], ["W", "2b", "1/3", "2/3", 0.8762], ["S", "2a", 0, 0, 0.429], ["S", "2b", "1/3", "2/3", 0.6938], ["S", "6c", 0.164, 0.836, 0.1851], ["S", "6c", 0.4969, 0.5031, 0.9363]], "relaxed_in": "r²SCAN", "starting_structure": "a measured one from the Crystallography Open Database"}, "values": {"static_permittivity": 8.03, "electronic_permittivity": 7.17, "ionic_permittivity": 0.86, "refractive_index": 2.68, "principal_refractive_indices": [2.676, 2.679, 2.679], "birefringence": 0.003, "reflectance_below_the_gap": 0.208, "electronic_polarisability_Å3_per_formula_unit": 48.5, "static_permittivity_tensor": [[8.12, 0, 0], [0, 8.12, 0], [0, 0, 7.85]], "electronic_permittivity_tensor": [[7.18, 0, 0], [0, 7.18, 0], [0, 0, 7.16]], "born_charges_e": [{"site": "Cu1", "mean": 0.55, "tensor": [[0.43, -0.07, 0.25], [-0.07, 0.35, -0.14], [0.15, -0.09, 0.85]]}, {"site": "Cu2", "mean": 0.57, "tensor": [[0.53, 0.27, 0.06], [0.27, 0.85, -0.04], [0.04, -0.02, 0.33]]}, {"site": "Ge", "mean": 2.74, "tensor": [[2.89, 0, 0], [0, 2.89, 0], [0, 0, 2.45]]}, {"site": "W", "mean": 1.12, "tensor": [[1.23, 0, 0], [0, 1.23, 0], [0, 0, 0.91]]}, {"site": "S1", "mean": -1.21, "tensor": [[-0.79, 0, 0], [0, -0.79, 0], [0, 0, -2.06]]}, {"site": "S2", "mean": -0.44, "tensor": [[0, 0, 0], [0, 0, 0], [0, 0, -1.31]]}, {"site": "S3", "mean": -1.36, "tensor": [[-1.95, 0.68, 0.32], [0.68, -1.16, -0.19], [0.31, -0.18, -0.97]]}, {"site": "S4", "mean": -0.5, "tensor": [[-0.96, 0.55, -0.36], [0.55, -0.33, 0.21], [-0.27, 0.16, -0.21]]}], "infrared_active_frequencies_cm-1": [71, 78, 98, 99, 120, 129, 129, 155, 155, 165, 169, 185, 240, 258, 260, 262, 281, 295, 298, 310, 336, 345, 377, 427, 428, 441], "permittivity_that_each_adds": [0.01, 0.03, 0.0, 0.01, 0.03, 0.0, 0.0, 0.02, 0.03, 0.03, 0.0, 0.0, 0.0, 0.02, 0.02, 0.03, 0.02, 0.06, 0.02, 0.08, 0.0, 0.29, 0.07, 0.05, 0.03, 0.0], "other_optical_frequencies_cm-1": [40, 58, 58, 72, 75, 80, 84, 88, 91, 121, 122, 125, 129, 141, 151, 165, 176, 184, 239, 241, 241, 257, 262, 265, 273, 274, 283, 296, 298, 309, 338, 346, 379, 427, 432, 440], "highest_polar_longitudinal_frequency_cm-1": 441}, "ground_state": {"method": "r²SCAN", "program": "dft", "energy_above_hull_meV_per_atom": 0, "magnetic_order": "none"}, "notes_on_the_results": {"notes": ["The k-mesh may be coarse for the vibrations. It wasn't refined further, since a small error in their forces would change the static permittivity by under 4%.", "The least direct gap is only 1.19 eV in r²SCAN, whose gaps are usually too narrow, so the electronic permittivity and the figures that grow with it may be too large. In our tests r²SCAN's ε∞ was 7% above measurement in GaAs, but 29% in Cu₂O, whose band edge has d states.", "Of the 0.86 that the ions add to the mean permittivity, 0.29 comes from the vibration at 345 cm⁻¹ (kinetic energy 70% S and 30% Ge), 0.08 from that at 310 cm⁻¹ (85% S and 12% Cu) and 0.07 from that at 377 cm⁻¹ (75% S and 24% Ge). The polar vibrations' mean frequency, weighted by what each adds and taken over inverse squares, is 247 cm⁻¹. That leaves out those under 99 cm⁻¹, which together add only 0.04.", "The lowest optical vibration's kinetic energy is 47% Cu, 25% S and 23% W, and the highest one's 99% S."]}, "run_times": {"this_property": ["r²SCAN DFPT Γ-point phonons, permittivity and Born charges with their ground state (32 atoms, 48 k-points, further k-points of its own for the field's response): 6.5 min on 16 vCPUs (Intel Xeon)."]}}